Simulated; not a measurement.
{"formula": "C14H8Br2", "space_group": "P2_1", "property": "refractive index and optical absorption", "method": {"name": "r²SCAN+rVV10 by independent particles, moved to HSE06's gap, without excitons, local fields, phonons or spin–orbit coupling", "program": "dft", "known_error": "In our tests on three crystals of molecules or rare-gas atoms the refractive index was 6 to 9% too high, partly because their relaxed cells are denser than the measured ones."}, "notes": ["Local fields, which are strong in a molecule or a molecular ion, would lower the index most along its bonds, and can halve the birefringence.", "The onsets rest on HSE06's gap, which is too narrow in such crystals, and leave out excitons, which lower a real edge and so take back much of that error, or reverse it. In our two tests, that gap lay 0.3 and 0.4 eV above the measured edge of absorption.", "Coordinates of k are in the reciprocal axes of the conventional cell.", "The remaining notes are on the crystal's structure and ground state.", "In a crystal of molecules, the gap in r²SCAN+rVV10 was typically 35 to 45% narrower than by G₀W₀ in our tests."], "values": {"refractive_index_at_long_wavelengths": 1.99, "electronic_permittivity": 3.97, "refractive_index_at_589_nm": 2.1, "refractive_index_at_589_nm_by_polarisation": {"along b": 1.76, "at 14° from a": 2.1, "at 10° from c": 2.39}, "birefringence_at_long_wavelengths": 0.513, "birefringence_at_589_nm": 0.633, "abbe_number": 11, "onset_of_direct_absorption_at_1_per_μm_eV": 3.68, "onset_above_band_gap_eV": 0.07, "onset_of_direct_absorption_at_10_per_μm_eV": 3.7, "direct_absorption_at_589_nm_per_μm": 0, "efficiency_of_an_ideal_solar_cell_0.5_μm_thick_by_direct_absorption_percent": 0.6}, "structure": {"cell": {"a": 6.815, "b": 3.886, "c": 20.286, "beta": 94.3}, "sites": [["C", "2a", -0.0031, -0.0016, 0.2842], ["C", "2a", 0.0071, 0.0803, 0.2149], ["C", "2a", 0.0134, 0.2459, 0.0796], ["C", "2a", 0.0371, 0.3422, 0.5812], ["C", "2a", 0.1341, 0.7671, 0.3877], ["C", "2a", 0.1471, 0.8309, 0.8866], ["C", "2a", 0.1557, 0.7472, 0.8194], ["C", "2a", 0.1531, 0.8401, 0.3222], ["C", "2a", 0.1772, 0.5816, 0.6847], ["C", "2a", 0.1702, 0.0739, 0.1136], ["C", "2a", 0.1709, 0.995, 0.1797], ["C", "2a", 0.1899, 0.5, 0.6176], ["C", "2a", 0.327, 0.8264, 0.7862], ["C", "2a", 0.3375, 0.7457, 0.7214], ["H", "2a", 0.0195, 0.3101, 0.0279], ["H", "2a", 0.0491, 0.2783, 0.5297], ["H", "2a", 0.2707, 0.9632, 0.912], ["H", "2a", 0.2892, 0.7776, 0.3007], ["H", "2a", 0.2962, 0.8618, 0.2036], ["H", "2a", 0.3235, 0.5635, 0.5944], ["H", "2a", 0.4483, 0.9524, 0.8143], ["H", "2a", 0.4675, 0.8061, 0.6957], ["Br", "2a", 0.3488, 0.5653, 0.4393], ["Br", "2a", 0.3835, 0.9321, 0.0649]], "relaxed_in": "r²SCAN+rVV10", "starting_structure": "a measured one from the Crystallography Open Database"}, "ground_state": {"method": "r²SCAN+rVV10", "program": "dft", "energy_above_hull_meV_per_atom": 154, "magnetic_order": "none"}, "notes_on_the_results": {"notes": ["Every transition is moved up by 0.64 eV, which makes the least direct gap 3.68 eV, as in HSE06. The band gap in HSE06 is 3.61 eV, and without phonons nothing is absorbed between the two.", "The transition across r²SCAN+rVV10's least direct gap, at the zone-boundary point k = (0, 0.5, 0), is weak: its Kane energy 2|p|²/m is 0.89 eV, as a mean over polarisations. Several states lie at each end, and the Kane energy is summed over those at one end. The first transition at that point whose mean Kane energy is 1 eV or more lies 0.32 eV higher. But absorption is strong just above that gap, so the transition across the least direct gap doesn't describe the edge.", "The polarisations' onsets lie close together: their spread, from where one reaches 1 per μm to where all do, is 0.01 eV.", "Up to 11 eV, the mean ε₂, smoothed by 0.1 eV, has peaks of 6.8 at 4.1 eV, 6.5 at 4.6 eV, 2.3 at 5.9 eV and 2.2 at 6.8 eV."]}, "run_times": {"this_property": ["HSE06 single point with band energies (48 atoms, 18 k-points, bands at 7 k-points): 45 s on 16 vCPUs (AMD EPYC).", "r²SCAN+rVV10 single point with independent-particle optics (48 atoms, 30 k-points, 202 bands, k·p interpolation between the k-points): 38 s on 16 vCPUs (AMD EPYC).", "r²SCAN+rVV10 single point with independent-particle optics (48 atoms, 30 k-points, 1 k-point for the optics, 70 empty bands): 32 s on 16 vCPUs (AMD EPYC).", "Together these used 31 vCPU-minutes."]}}